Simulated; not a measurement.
{"property": "migration barrier of a dopant or an impurity", "host": "Ni", "host_structure": "fcc", "guest": "In", "defect": "In on a site of Ni, paired with a vacancy of Ni", "definition": "The highest point of the lowest path that was found on which the guest can travel without end in at least one direction, counted from the defect's lowest form (a form is a relaxed local minimum). As for diffusion in equilibrium, the path needn't pass through that form, though a guest that starts there has to get out of it first. Only paths on which the vacancy stays within 3.5 Å of the guest's site count, so the path has any way that the vacancy needs round the guest as well as their exchange. It leaves out the energy to form the vacancy.", "method": "Plane-wave PAW DFT in our DFT code, on the host's r²SCAN lattice, with the supercell fixed and all atoms free. Forms were relaxed from many starts and joined by climbing-image elastic bands, in r²SCAN at 420 eV, in 108 sites with 2×2×2 k-points. In all it took 13 relaxations and 8 bands in r²SCAN. r²SCAN's barrier is from single points on the deciding structures, at 520 eV with 5×5×5 k-points. The moments were free, from one start in which none was reversed. There is no zero-point, thermal, spin–orbit or added dispersion term.", "known_errors": "r²SCAN missed 10 measured activation energies of solutes in Cu and Al by 0.23 eV on average (at worst 0.56 too low). No other host was checked. The search can miss a lower form or path. A second one, with other random starts and twice the effort, moved 3 of 97 barriers by over 0.1 eV. VASP, on the same structures, came within 0.02 eV of 18 r²SCAN barriers of closed-shell defects in hosts with a gap, on average, and 0.11 at worst.", "migration_barrier_eV": {"r2SCAN": 1.38}, "r2SCAN_barrier_is_for_travel": "in all three dimensions", "highest_hop_in_which_the_guest_moves": {"top_over_the_lowest_form_eV": {"r2SCAN": 0.6}, "top_over_its_own_lower_end_in_r2SCAN_as_relaxed_eV": 0.59}, "diffusion_by_thermal_vacancies": {"about": "The activation energy is the formation energy, less the binding (positive if they attract), plus the migration barrier, all in r²SCAN.", "r2SCAN_vacancy_formation_eV": 1.52, "r2SCAN_binding_of_the_lowest_pair_eV": 0.39, "r2SCAN_activation_energy_eV": 2.51}, "directions": {"about": "These are r²SCAN's as relaxed, and those by extent count from form A. Directions and planes are in the conventional cell, and stand for their equivalents, which together may span more dimensions than one path does. All but the lowest had a lighter search, and so are upper bounds.", "r2SCAN_barriers_by_extent_of_travel_eV": {"in all three dimensions": 1.33}}, "path": {"about": "Structures and energies here are r²SCAN's as relaxed, before the final single points, and energies count from form A. A letter stands for all of a form's copies by symmetry, and a hop may be taken either way. Up to five of the lowest forms are listed, with those on the path. Other atoms than those named may lie well off their sites.", "forms": {"A": {"r2SCAN_energy_eV": 0.0, "is": "In on a site of Ni, with a site of Ni empty 2.5 Å from its own. Nearest to the guest are 11 Ni at 2.49 to 2.70 Å."}, "B": {"r2SCAN_energy_eV": 0.45, "is": "In on a site of Ni, with a site of Ni empty 3.5 Å from its own. Nearest to the guest are 12 Ni at 2.54 to 2.55 Å."}}, "hops": [{"hop": 1, "between": ["A", "B"], "largest_moves": "Ni by 2.4 Å", "r2SCAN_energies_along_it_eV": [0.0, 0.39, 1.1, 1.33, 1.13, 0.67, 0.45], "is_the_highest": true, "its_moments_or_occupations_change_on_the_way": true}, {"hop": 2, "between": ["A", "A"], "largest_moves": "In by 2.0 Å", "r2SCAN_energies_along_it_eV": [0.0, 0.3, 0.59, 0.46, 0.2, 0.0]}], "a_sequence_of_hops_that_repeats": [1, 1, 2], "at_the_highest_saddle": "Nearest to the guest are 12 Ni at 2.51 to 2.65 Å."}, "r2SCAN_as_relaxed_by_sites_in_the_supercell_eV": {"108": 1.33}, "structures": {"about": "The cells are the host's r²SCAN ones. The atoms are those within 4.5 Å of the guest, in Å from it, as r²SCAN relaxed them. The saddle needn't lie beside the lowest form.", "space_group": "Fm-3m (225)", "conventional_cell_ang": [[3.478, 0.0, 0.0], [0.0, 3.478, 0.0], [0.0, 0.0, 3.478]], "supercell_ang": [[0.0, -10.433, 0.0], [-10.433, 0.0, 0.0], [0.0, 0.0, -10.433]], "lowest_form": ["In 0.00 0.00 0.00", "Ni -1.66 -0.16 1.85", "Ni 0.16 1.66 1.85", "Ni -1.66 -0.16 -1.85", "Ni 0.16 1.66 -1.85", "Ni -1.65 -1.93 0.00", "Ni 1.93 1.65 0.00", "Ni 1.92 -0.14 1.77", "Ni 0.14 -1.92 1.77", "Ni 0.14 -1.92 -1.77", "Ni 1.92 -0.14 -1.77", "Ni 1.91 -1.91 0.00", "Ni 0.13 3.28 0.00", "Ni -3.28 -0.13 0.00", "Ni 0.15 -0.15 -3.49", "Ni 0.15 -0.15 3.49", "Ni 3.63 -0.15 0.00", "Ni 0.15 -3.63 0.00", "Ni -3.31 1.59 1.73", "Ni -3.31 1.59 -1.73", "Ni -1.59 3.31 1.73", "Ni -1.59 3.31 -1.73", "Ni -1.60 1.60 -3.49", "Ni -1.60 1.60 3.49", "Ni 1.90 3.34 -1.75", "Ni -3.34 -1.90 -1.75", "Ni -3.34 -1.90 1.75", "Ni 1.90 3.34 1.75", "Ni 1.91 1.60 -3.50", "Ni -1.60 -1.91 -3.50", "Ni 1.91 1.60 3.50", "Ni -1.60 -1.91 3.50", "Ni -1.59 -3.64 -1.74", "Ni -1.59 -3.64 1.74", "Ni 3.64 1.59 1.74", "Ni 3.64 1.59 -1.74", "Ni 1.89 -1.89 -3.48", "Ni 1.89 -1.89 3.48", "Ni 3.63 -1.89 -1.74", "Ni 1.89 -3.63 -1.74", "Ni 3.63 -1.89 1.74", "Ni 1.89 -3.63 1.74"], "highest_saddle": ["In 0.00 0.00 0.00", "Ni -1.70 -0.09 -1.84", "Ni -1.70 -0.09 1.84", "Ni 1.80 1.77 0.00", "Ni -1.70 -1.89 0.00", "Ni 0.11 1.69 -1.92", "Ni 0.11 1.69 1.92", "Ni 0.09 -1.88 -1.78", "Ni 0.09 -1.88 1.78", "Ni 1.87 -0.08 -1.79", "Ni 1.87 -0.08 1.79", "Ni 1.87 -1.86 0.00", "Ni -0.93 2.48 0.00", "Ni -3.34 -0.07 0.00", "Ni 0.10 -0.11 -3.50", "Ni 0.10 -0.11 3.50", "Ni 3.56 -0.08 0.00", "Ni 0.09 -3.60 0.00", "Ni -3.35 1.66 -1.73", "Ni -3.35 1.66 1.73", "Ni -3.39 -1.84 -1.74", "Ni -3.39 -1.84 1.74", "Ni -1.66 1.64 -3.53", "Ni -1.66 1.64 3.53", "Ni 1.82 3.40 -1.75", "Ni 1.82 3.40 1.75", "Ni -1.67 3.43 -1.89", "Ni -1.67 3.43 1.89", "Ni -1.65 -1.85 -3.48", "Ni -1.65 -1.85 3.48", "Ni 3.57 1.66 -1.72", "Ni 3.57 1.66 1.72", "Ni 1.87 1.65 -3.51", "Ni 1.87 1.65 3.51", "Ni -1.65 -3.60 -1.73", "Ni -1.65 -3.60 1.73", "Ni 1.85 -1.84 -3.48", "Ni 1.85 -1.84 3.48", "Ni 3.58 -1.83 1.74", "Ni 3.58 -1.83 -1.74", "Ni 1.84 -3.59 -1.73", "Ni 1.84 -3.59 1.73"]}, "warnings_in_any_run_including_those_set_aside": {"cutoff_below_recommended": "The cutoff of 420 eV is below the recommended 500 eV.", "neb_electronic_states": "The barrier may be based on energies from two different electronic states."}, "run_times": ["a stretch of the search, which is many r²SCAN relaxations and elastic bands, in our DFT code, 2 runs (107 atoms): 829 to 6,390 s each on 32 vCPUs (AMD EPYC).", "r²SCAN single point, at the higher cutoff and on the finer mesh, in our DFT code, 3 runs (107 atoms): 193 to 214 s each on 16 vCPUs (AMD EPYC).", "r²SCAN single point, at the higher cutoff and on the finer mesh, in our DFT code, 6 runs (107 atoms): 745 to 1,644 s each on 32 vCPUs (AMD EPYC, Intel Xeon).", "r²SCAN relaxation and single point of a cell without the pair, in our DFT code, 3 runs (107 to 108 atoms): 285 to 542 s each on 16 vCPUs (AMD EPYC).", "r²SCAN relaxation and single point of a cell without the pair, in our DFT code, 6 runs (107 to 108 atoms): 862 to 1,675 s each on 32 vCPUs (AMD EPYC, Intel Xeon)."]}